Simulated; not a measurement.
{"formula": "KLi2PS4", "space_group": "I-42m", "property": "electric field gradients and quadrupole couplings", "method": {"name": "r²SCAN", "program": "dft", "known_error": "In our tests on 74 crystals, 83 quadrupole couplings of various elements lay typically 10% from the measured ones, and within 25% four times in five, though small ones can be far off."}, "notes": ["The gradients are for atoms at rest. Vzz is the tensor's principal value of largest size. A coupling is the size of eQVzz/h, for the isotope's tabulated quadrupole moment Q (Stone, IAEA, INDC(NDS)-0833, 2021).", "The remaining notes are on the crystal's structure and ground state.", "The gap in r²SCAN is typically 20 to 30% too narrow, by our tests."], "values": {"sites": {"K": {"Vzz_1e21_V_per_m2": 0.187, "asymmetry": 0.0, "isotope": "39K", "quadrupole_coupling_size_MHz": 0.272, "highest_NQR_line_MHz": 0.136}, "Li": {"Vzz_1e21_V_per_m2": 0.138, "asymmetry": 0.0, "Vzz_axis": "along c", "isotope": "7Li", "quadrupole_coupling_size_MHz": 0.133, "highest_NQR_line_MHz": 0.067}, "P": {"Vzz_1e21_V_per_m2": 0.054, "asymmetry": 0.0}, "S": {"Vzz_1e21_V_per_m2": 19.6, "asymmetry": 0.12, "isotope": "33S", "quadrupole_coupling_size_MHz": 32.8, "highest_NQR_line_MHz": 16.5}}}, "structure": {"cell": {"a": 6.496, "c": 8.127}, "sites": [["K", "2a", 0, 0, 0], ["Li", "4d", 0, 0.5, 0.25], ["P", "2b", 0, 0, 0.5], ["S", "8i", 0.1833, 0.1833, 0.3557]], "relaxed_in": "r²SCAN", "starting_structure": "a calculated one, made by putting other elements into a structure from the Materials Project or the Crystallography Open Database and relaxing it with the learned potential PET-OMat"}, "ground_state": {"method": "r²SCAN", "program": "dft", "energy_above_hull_meV_per_atom": 0, "magnetic_order": "none"}, "run_times": {"this_property": ["r²SCAN single point with electric field gradients (8 atoms, 6×6×6 k-mesh): 9 s on 4 vCPUs (Intel Xeon)."]}}